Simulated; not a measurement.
{"subject": "HfS₂ with Cl on 2.08% of the S sites (6.2×10²⁰ cm⁻³)", "series": ["Dopants on 2.08% of the S sites of HfS₂ (6.2×10²⁰ cm⁻³)", "Cl on S in HfS₂"], "host": {"name": "HfS₂", "space_group": "P-3m1", "conventional_vectors_ang": {"a": [1.815, -3.144, 0.0], "b": [1.815, 3.144, 0.0], "c": [0.0, 0.0, 5.88]}, "about": "Its lattice was relaxed beforehand in our DFT code, with r²SCAN+rVV10. It's the bulk layered crystal, and not a monolayer. Where the cell has several layers, only one holds a dopant.", "conduction_edge_at": "L", "valence_edge_at": "a point 0.17 Å⁻¹ from Γ"}, "cell": {"about": "One neutral dopant in a periodic cell with the undoped lattice, so the dopants form an ordered array, all of them substitutional, with no pairs, clusters or compensating defects. It doesn't show whether so much can be dissolved, or how much of it would be active in a real sample. In particular, one neutral dopant can't form a negative DX centre by taking another's electron.", "formula": "Hf24S47Cl", "nearest_dopants_apart_ang": 11.8, "vectors_ang": [[0.0, 0.0, 11.76], [0.0, 12.576, 0.0], [-10.891, -6.288, 0.0]]}, "structure": {"method": "r²SCAN+rVV10 in VASP 6.6.1 (our patched build), on a k-mesh of 3×3×3, through Γ, with our own optimiser. PBEsol first relaxed 6 starts with no symmetry in a cell of 72 atoms: the dopant on its site, with its neighbours moved out or in, with a bond broken in either of two ways, and shaken. r²SCAN+rVV10 then relaxed the lowest few there, each with the symmetry that it nearly had, and the best once more with no symmetry and a bond stretched. A form with less symmetry is taken only if it's lower by about 0.03 eV. In r²SCAN+rVV10, a dopant whose valence differs from the replaced atom's began with a moment, and unless one is given lost it, or was lower without it. A hybrid's own relaxation, which wasn't run, might trap a carrier that this leaves free.", "site": "S site, beside 3 Hf", "point_group": "3m", "keeps_the_site's_symmetry": true, "dopant's_move_ang": 0.0, "bonds_ang": ["Hf 2.689", "Hf 2.689", "Hf 2.689"], "the_replaced_atom's_bonds_ang": ["Hf 2.539", "Hf 2.539", "Hf 2.539"], "atoms_near_the_dopant_ang": ["Cl 0.000 0.000 0.000", "Hf 0.000 -2.215 -1.525", "Hf 1.918 1.108 -1.525", "Hf -1.918 1.108 -1.525", "S 0.000 2.073 -2.866", "S 1.795 -1.037 -2.866", "S -1.795 -1.036 -2.866", "S -3.610 0.019 -0.014", "S 1.821 3.117 -0.014", "S -1.821 3.117 -0.014", "S 1.789 -3.135 -0.014", "S -1.789 -3.135 -0.014", "S 3.610 0.019 -0.014", "S 0.000 2.098 3.011", "S 1.817 -1.049 3.011", "S -1.817 -1.049 3.011"]}, "lattice_strain": {"method": "r²SCAN+rVV10 in VASP 6.6.1 (our patched build): the doped cell's stress, less the undoped cell's and corrected for the plane waves' cutoff and the forces left on its atoms, over the host's stiffness. This is the strain that would free the cell, to first order, averaged over the dopant's orientations. It includes the free carriers' own effect. The bands below are at the undoped lattice, and the gap's further change is the undoped host's under this strain, in r²SCAN+rVV10.", "known_error": "Against measured lattices, for 17 dopants in Si, Ge, diamond, GaAs, GaSb and two oxides, the median error in the strain over the dopants' density was 0.25 Å³, or 9%, with every sign right, which passed our check. In those oxides, Nb's in SrTiO₃ was 1% too large, and Sn's in In₂O₃ 37% too small. It has no layered host.", "mean_linear_strain_percent": -0.024, "by_axis_percent": {"across c": -0.12, "along c": 0.168}, "linear_strain_over_the_dopants'_density_ang3": -0.39, "gap's_further_change_eV": -0.001}, "bands": {"method": "Each method is a self-consistent run in VASP 6.6.1 (our patched build) on the structure above, with a Gaussian smearing of 0.08 eV and no spin–orbit coupling. Our own script unfolds its orbitals by projecting them on the host's Bloch states. A doped cell's band edge is where most of the weight of the host's edge state has gone, so the dopant's own states may lie in the gap beyond it. Where the dopant splits degenerate states, an edge or valley is the mean of those that fold onto one k-point of the cell. Changes are from the same cell with no dopant, and an edge's own shift is against the mean potential at the cores of the host's atoms beyond the dopant's neighbours. A share on an atom is that of the weight within all the atoms' spheres. Carriers count as free where over half of their orbital (or 35%, if that gives a whole number of them) lies on the host's few states nearest the edge, or nearly all on its nearest dozen, and the edge itself holds some. Two filled orbitals that share one such state evenly count as one. The plane waves reach 330 eV, with the PAW files Cl_GW, Hf_pv and S_GW. The undoped host's Fermi surface for that many carriers comes from fine k-meshes of its primitive cell, in the same method, at 0 K, and gives the rigid bands' values. The unfolded band's shift and slope at 4 pairs of k-points then give the values with the dopant, and those with the same carriers in a uniform background in its place. Those points lie away from the array's Bragg planes, on HSE06's surface for the nearest of 0.5, 1, 2 or 3 carriers in the cell. An ordered array also slows an orbital just by mixing in the host's states that it folds nearby, as a random alloy wouldn't. So the slope is divided by that which the same mixture of up to 14 of the nearest would have in the rigid bands. The Fermi level and the edges keep the array's repulsion between those states, except among nearly level ones, whose mean is taken. The optical mass is ne²/ε₀ωp², with ωp unscreened, so a measured plasma edge lies lower by about √ε∞. It has no enhancement by phonons. None of these functionals has the carriers' dynamical screening, which narrows a real doped crystal's gap, and only the hybrid has part of their exchange. The array folds host states near the conduction edge onto each other, and the dopant's self-consistent potential mixes them. The scattering potential is the root-mean-square matrix element between those that first become nearly level, about 0.00 eV from the edge and 1.00 Å⁻¹ apart, times the cell's volume. Where a second band is nearly level at the same wavevector, the mean includes the element with it too, which may be zero by symmetry. In the Born approximation the rate of scattering between them goes as its square. It isn't a mobility, and says nothing of scattering between other states. It's left out where the dopant mixes them strongly with further levels.", "known_error": "The masses missed our check against measured plasma energies: for 10 pairs of host and dopant, HSE06's median error was 32%, and the meta-GGAs' 19 to 34%. In HSE06, Mo in In₂O₃ got no mass, and counts as a miss. P in Ge was within 1%, Sn in In₂O₃ about 10% too light, C in GaAs 45% too heavy, and Nb in SrTiO₃ 65% too light. Two labs' masses for Al in ZnO themselves differ by a factor of 1.8. The rise of the absorption edge, or of the Fermi level over the valence edge, missed our check: for 10 donors in oxides and GaN, HSE06's was always above the measured one, by a median of 0.24 eV, or 82%, and the meta-GGAs' by 0.23 to 0.29 eV. It had the right order in 39 of the 41 pairs of one lab's samples that differ by over 0.05 eV. The gap's narrowing by carriers missed our check: for Si in β-Ga₂O₃ and Zn in GaAs, HSE06 gave only about 12% of that inferred from measurements, and the meta-GGAs about 5%. In our tests on F in ZnO and Al in Si, a cutoff of 620 eV with finer grids moved the meta-GGAs' change of gap, Fermi level and mass by at most 1%. For Al in 54 atoms of Si, a finer k-mesh moved HSE06's by 3%, 1% and under 1%. The array's shape matters. For 147 dopants in two shapes of cell, scaled to one concentration, r²SCAN's change of gap differed by a median of 0.012 eV (28% of it), and for one in ten by over 0.04 eV, or more than its own size. Between two shapes of cell, for 120 donors and acceptors in r²SCAN, the dopant's effect on the Fermi level differed by a median of 0.006 eV (2% of its depth), and for one in ten by over 0.04 eV (9%). Its effect on the mass differed by under 4% of the mass for nine in ten.", "HSE06, a screened hybrid": {"k_mesh": "2×2×2, shifted off Γ", "spin": "It was run without spin.", "outcome": "Each dopant gives 1 free electron to the host's conduction band, or 6.2×10²⁰ cm⁻³.", "undoped_gap_eV": 1.855, "gap_change_eV": 0.017, "conduction_edge": {"shift_eV": -0.049, "weight_kept_percent": 88, "on_the_dopant_percent": 0.2, "split_between": [{"shift_eV": -0.102, "weight_percent": 26}, {"shift_eV": -0.026, "weight_percent": 62}, {"shift_eV": 0.119, "weight_percent": 11}]}, "valence_edge": {"shift_eV": -0.066, "weight_kept_percent": 97, "on_the_dopant_percent": 0.6}, "free_electrons": {"with_the_dopant": {"optical_mass_in_electron_masses": 0.672, "unscreened_plasma_energy_eV": 1.13}, "undoped_in_a_uniform_background": {"gap_change_eV": -0.01, "fermi_level_above_the_conduction_edge_eV": 0.116, "optical_mass_in_electron_masses": 0.651, "unscreened_plasma_energy_eV": 1.15}, "undoped_with_rigid_bands": {"fermi_level_above_the_conduction_edge_eV": 0.112, "optical_mass_in_electron_masses": 0.661, "optical_mass_by_axis": {"across c": 0.466, "along c": 3.98}, "unscreened_plasma_energy_eV": 1.14, "states_at_the_fermi_level_per_eV_cm3": 9.9e+21}}, "band_at_the_fermi_surface": {"slope_over_the_undoped_band's": 0.98, "at_each_pair_of_k_points": [1.04, 0.98, 0.97, 0.98], "with_only_the_seven_nearest_put_down_to_the_array": 0.97, "with_the_array's_own_slowing": 0.96, "weight_kept_percent": 85, "on_the_dopant_percent": 0.3, "on_the_replaced_atom_when_undoped_percent": 0.4}, "scattering_potential_for_electrons_eV_ang3": 39.0, "notes": ["It's given no Fermi level with the dopant, since in such layered cells the sampled k-points often disagree with the cell's own k-mesh. Its mass rests on the same points, and so is uncertain."]}, "r²SCAN, a meta-GGA": {"k_mesh": "4×4×4, shifted off Γ", "spin": "It was run without spin.", "outcome": "Each dopant gives 1 free electron to the host's conduction band, or 6.2×10²⁰ cm⁻³.", "undoped_gap_eV": 1.388, "gap_change_eV": 0.035, "conduction_edge": {"shift_eV": -0.027, "weight_kept_percent": 90, "on_the_dopant_percent": 0.2, "split_between": [{"shift_eV": -0.06, "weight_percent": 28}, {"shift_eV": -0.012, "weight_percent": 62}, {"shift_eV": 0.141, "weight_percent": 9}]}, "valence_edge": {"shift_eV": -0.062, "weight_kept_percent": 97, "on_the_dopant_percent": 0.6}, "free_electrons": {"with_the_dopant": {"optical_mass_in_electron_masses": 0.726, "unscreened_plasma_energy_eV": 1.09}, "undoped_in_a_uniform_background": {"gap_change_eV": 0.011, "fermi_level_above_the_conduction_edge_eV": 0.112, "optical_mass_in_electron_masses": 0.695, "unscreened_plasma_energy_eV": 1.11}, "undoped_with_rigid_bands": {"fermi_level_above_the_conduction_edge_eV": 0.112, "optical_mass_in_electron_masses": 0.695, "optical_mass_by_axis": {"across c": 0.496, "along c": 3.52}, "unscreened_plasma_energy_eV": 1.11, "states_at_the_fermi_level_per_eV_cm3": 9.8e+21}, "rigid_bands'_change_with_spin_orbit_coupling": {"fermi_level's_depth_eV": 0.0, "optical_mass_percent": 0}}, "band_at_the_fermi_surface": {"slope_over_the_undoped_band's": 0.96, "at_each_pair_of_k_points": [0.99, 0.95, 0.95, 0.95], "with_only_the_seven_nearest_put_down_to_the_array": 0.95, "with_the_array's_own_slowing": 0.95, "weight_kept_percent": 87, "on_the_dopant_percent": 0.3, "on_the_replaced_atom_when_undoped_percent": 0.4}, "scattering_potential_for_electrons_eV_ang3": 25.0, "notes": ["It's given no Fermi level with the dopant, since in such layered cells the sampled k-points often disagree with the cell's own k-mesh. Its mass rests on the same points, and so is uncertain."]}, "TASK, a meta-GGA made for band gaps": {"k_mesh": "4×4×4, shifted off Γ", "spin": "It was run without spin.", "outcome": "Each dopant gives 1 free electron to the host's conduction band, or 6.2×10²⁰ cm⁻³.", "undoped_gap_eV": 1.941, "gap_change_eV": 0.026, "conduction_edge": {"shift_eV": -0.037, "weight_kept_percent": 89, "on_the_dopant_percent": 0.2, "split_between": [{"shift_eV": -0.071, "weight_percent": 28}, {"shift_eV": -0.021, "weight_percent": 62}, {"shift_eV": 0.141, "weight_percent": 10}]}, "valence_edge": {"shift_eV": -0.062, "weight_kept_percent": 97, "on_the_dopant_percent": 0.5}, "free_electrons": {"with_the_dopant": {"optical_mass_in_electron_masses": 0.736, "unscreened_plasma_energy_eV": 1.08}, "undoped_in_a_uniform_background": {"gap_change_eV": 0.003, "fermi_level_above_the_conduction_edge_eV": 0.113, "optical_mass_in_electron_masses": 0.703, "unscreened_plasma_energy_eV": 1.1}, "undoped_with_rigid_bands": {"fermi_level_above_the_conduction_edge_eV": 0.112, "optical_mass_in_electron_masses": 0.705, "optical_mass_by_axis": {"across c": 0.503, "along c": 3.62}, "unscreened_plasma_energy_eV": 1.1, "states_at_the_fermi_level_per_eV_cm3": 9.5e+21}}, "band_at_the_fermi_surface": {"slope_over_the_undoped_band's": 0.96, "at_each_pair_of_k_points": [0.99, 0.95, 0.95, 0.96], "with_only_the_seven_nearest_put_down_to_the_array": 0.95, "with_the_array's_own_slowing": 0.94, "weight_kept_percent": 86, "on_the_dopant_percent": 0.3, "on_the_replaced_atom_when_undoped_percent": 0.4}, "scattering_potential_for_electrons_eV_ang3": 27.0, "notes": ["It's given no Fermi level with the dopant, since in such layered cells the sampled k-points often disagree with the cell's own k-mesh. Its mass rests on the same points, and so is uncertain."]}, "LAK, a meta-GGA made for gaps and bonding": {"k_mesh": "4×4×4, shifted off Γ", "spin": "It was run without spin.", "outcome": "Each dopant gives 1 free electron to the host's conduction band, or 6.2×10²⁰ cm⁻³.", "undoped_gap_eV": 1.62, "gap_change_eV": 0.035, "conduction_edge": {"shift_eV": -0.027, "weight_kept_percent": 89, "on_the_dopant_percent": 0.2, "split_between": [{"shift_eV": -0.061, "weight_percent": 27}, {"shift_eV": -0.012, "weight_percent": 62}, {"shift_eV": 0.134, "weight_percent": 10}]}, "valence_edge": {"shift_eV": -0.062, "weight_kept_percent": 97, "on_the_dopant_percent": 0.6}, "free_electrons": {"with_the_dopant": {"optical_mass_in_electron_masses": 0.76, "unscreened_plasma_energy_eV": 1.06}, "undoped_in_a_uniform_background": {"gap_change_eV": 0.013, "fermi_level_above_the_conduction_edge_eV": 0.108, "optical_mass_in_electron_masses": 0.728, "unscreened_plasma_energy_eV": 1.08}, "undoped_with_rigid_bands": {"fermi_level_above_the_conduction_edge_eV": 0.108, "optical_mass_in_electron_masses": 0.728, "optical_mass_by_axis": {"across c": 0.519, "along c": 3.8}, "unscreened_plasma_energy_eV": 1.08, "states_at_the_fermi_level_per_eV_cm3": 1e+22}}, "band_at_the_fermi_surface": {"slope_over_the_undoped_band's": 0.96, "at_each_pair_of_k_points": [0.99, 0.96, 0.95, 0.96], "with_only_the_seven_nearest_put_down_to_the_array": 0.95, "with_the_array's_own_slowing": 0.95, "weight_kept_percent": 86, "on_the_dopant_percent": 0.3, "on_the_replaced_atom_when_undoped_percent": 0.4}, "scattering_potential_for_electrons_eV_ang3": 26.0, "notes": ["It's given no Fermi level with the dopant, since in such layered cells the sampled k-points often disagree with the cell's own k-mesh. Its mass rests on the same points, and so is uncertain."]}, "agreement": "The methods agree on the number of free carriers. At the undoped lattice the gap widens in HSE06, r²SCAN, TASK and LAK. Against the rigid bands', the optical mass changes by no more than 8% in HSE06, r²SCAN, TASK and LAK."}, "run_times": ["PBEsol relaxation of a doped cell in VASP, 6 runs (72 atoms): 777 to 1,525 s each on 8 vCPUs (AMD EPYC).", "r²SCAN+rVV10 relaxation of a doped cell in VASP, 2 runs (72 atoms): 1,365 to 3,342 s each on 32 vCPUs (AMD EPYC).", "r²SCAN bands of the doped cell in VASP (72 atoms): 1,851 s on 32 vCPUs (AMD EPYC).", "r²SCAN+rVV10 stress of the doped cell in VASP (72 atoms): 1,366 s on 16 vCPUs (AMD EPYC).", "r²SCAN+rVV10 stress of the undoped cell in VASP (72 atoms): 2,030 s on 32 vCPUs (AMD EPYC).", "r²SCAN bands of the undoped cell in VASP (72 atoms): 1,160 s on 32 vCPUs (AMD EPYC).", "r²SCAN bands of the undoped cell with carriers in a uniform background in VASP (72 atoms): 1,103 s on 32 vCPUs (AMD EPYC).", "TASK bands of the doped cell in VASP (72 atoms): 770 s on 32 vCPUs (AMD EPYC).", "TASK bands of the undoped cell in VASP (72 atoms): 1,095 s on 32 vCPUs (Intel Xeon).", "TASK bands of the undoped cell with carriers in a uniform background in VASP (72 atoms): 952 s on 32 vCPUs (Intel Xeon).", "LAK bands of the doped cell in VASP (72 atoms): 884 s on 32 vCPUs (AMD EPYC).", "LAK bands of the undoped cell in VASP (72 atoms): 803 s on 32 vCPUs (Intel Xeon).", "LAK bands of the undoped cell with carriers in a uniform background in VASP (72 atoms): 834 s on 32 vCPUs (AMD EPYC).", "HSE06 bands of the doped cell in VASP (72 atoms): 8,179 s on 32 vCPUs (AMD EPYC).", "HSE06 bands of the undoped cell in VASP (72 atoms): 6,858 s on 32 vCPUs (AMD EPYC).", "HSE06 bands of the undoped cell with carriers in a uniform background in VASP (72 atoms): 6,784 s on 32 vCPUs (AMD EPYC)."]}